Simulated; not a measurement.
{"formula": "Sc5TiC4", "space_group": "C2/m", "property": "plasma frequency and Fermi velocity", "method": {"name": "r²SCAN", "program": "The DFT code and BoltzTraP2 26.3.1", "known_error": "In our tests on 28 metals, its plasma frequencies missed the measured ones by 13% in the median and were mostly too high, most of all in the magnets Fe and FeSn, at 1.7 and 2.6 times the measured."}, "notes": ["BoltzTraP2 interpolated the bands from 384 irreducible k-points. The sums over the Fermi surface are at 300 K, without spin–orbit coupling. The plasma frequency is Drude's, unscreened. All electrons are taken to have one mean free path λ, which isn't calculated. Correlations that make electrons heavier are left out.", "These are the figures of the magnetic order that is given, and can change much with that order.", "The remaining notes are on the crystal's structure and ground state.", "r²SCAN can give a metal moments that are too large, or that the real one lacks, and can choose the wrong order."], "values": {"plasma_frequency_eV": 1.76, "rms_fermi_velocity_1e5_m_per_s": 2.92, "resistivity_times_mean_free_path_1e-16_ohm_m2": 54.0, "lowest_plasma_frequency_eV": 1.09, "highest_plasma_frequency_eV": 2.12, "resistivity_times_mean_free_path_along_best_axis_1e-16_ohm_m2": 39.4, "resistivity_times_mean_free_path_along_worst_axis_1e-16_ohm_m2": 101, "spin_polarisation_of_current_percent": 13}, "structure": {"cell": {"a": 14.24, "b": 3.271, "c": 6.566, "beta": 102.77}, "sites": [["Sc", "2a", 0, 0, 0], ["Sc", "4i", 0.3339, 0, 0.6458], ["Sc", "4i", 0.3429, 0, 0.1927], ["Ti", "2c", 0, 0, 0.5], ["C", "4i", 0.1636, 0, 0.5845], ["C", "4i", 0.4984, 0, 0.7457]], "relaxed_in": "r²SCAN", "starting_structure": "a calculated one from the Alexandria database"}, "ground_state": {"method": "r²SCAN", "program": "dft", "energy_above_hull_meV_per_atom": 61, "magnetic_order": "ferromagnetic", "kind_of_order_is_decided_in_this_method": false}, "notes_on_the_results": {"notes": ["The plasma frequency is 2.12 eV along b, 1.92 at 12° from c and 1.09 at 12° from the normal to the bc plane, with a root mean square of 1.76.", "The resistivity times λ is 39.4 × 10⁻¹⁶ Ω m² along b, 49.3 at 18° from c and 101 at 18° from the normal to the bc plane, with a harmonic mean of 54.0.", "The mean plasma frequency is 1.33 eV for the majority spin and 1.16 eV for the minority spin, which add in squares. In these sums the two spins have 0.06 and 0.15 states per eV and atom, with root-mean-square velocities of 4.03 and 2.30 × 10⁵ m/s. With one relaxation time, the current's spin polarisation is 13%, in favour of the majority spin."]}, "run_times": {"this_property": ["r²SCAN single point with band energies, 3 runs (10 atoms, 648 k-points, spin-polarised): from 24 s (bands at 320 k-points) to 36 s (bands at 384 k-points) on 16 vCPUs (AMD EPYC), summing to 86 s.", "BoltzTraP2, band interpolation and Boltzmann transport, 2 runs (10 atoms, 9 bands): 3 s (157 irreducible k-points) and 4 s (384 irreducible k-points) on 4 vCPUs (AMD EPYC).", "Together these used 23 vCPU-minutes."]}}